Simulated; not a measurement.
{"formula": "YN", "space_group": "Fm-3m", "property": "vacancy", "of": {"defect": "N vacancy", "charge": 0}, "method": {"name": "r²SCAN supercell, relaxed in a fixed cell", "program": "dft", "known_error": "In 25 pure metals the vacancy's energy was 0.3 eV from the measured one on average and up to 1.1 eV off, and five vacancies other than O's in compounds with a gap were 0.2 to 1.1 eV too low; no alloy or metallic compound was checked, and of magnetic compounds only two oxides, whose O vacancies were 0.3 and 0.9 eV too high."}, "notes": ["It is in a supercell of 60 atoms that repeats every 10.4 Å.", "In the compound the chemical potential of N is at most its element's, and wherever it is lower, the vacancy costs less by as much.", "This functional tends to spread electrons that may really be localised, with a distortion and a deep level, and no starting structure was made to localise one.", "Only the neutral defect was calculated, though in a crystal with a gap a charged one may cost less."], "caution": "Some of these results are doubtful; see the notes after them.", "values": {"formation_energy_with_its_atom_put_in_its_element_eV": 2.89, "the_same_with_no_atom_moved_eV": 3.95, "element_as": "N₂ molecules", "change_of_net_moment_muB": null}, "structure": {"cell": {"a": 4.896}, "sites": [["Y", "4a", 0, 0, 0], ["N", "4b", 0.5, 0.5, 0.5]], "relaxed_in": "r²SCAN", "starting_structure": "a measured one from the Crystallography Open Database"}, "ground_state": {"method": "r²SCAN", "program": "dft", "energy_above_hull_meV_per_atom": 0, "magnetic_order": "none"}, "notes_on_the_results": {"notes": ["Relaxing moves the nearest atoms: 6 Y by 0.09 Å outwards on average.", "It has no moment in this cell, where both spins share an odd number of electrons equally, though a lone vacancy would have at least one unpaired. The crystal's gap in r²SCAN is 0.58 eV, and the vacancy leaves 3.0 electrons in the conduction band or near it. Electrons or holes crowd the band of so small a cell, and an estimate of that, 0.82 eV, has been taken off the energy. Even so, the vacancy's energy can lie 0.5 eV from a lone one's.", "A learned potential (PET-OMat) gave DFT its first guess, and found no other low minimum by pushing the atoms around this vacancy.", "The remaining notes are on the crystal's structure and ground state.", "At its size, the gap in r²SCAN is typically 20 to 40% too narrow, by our tests, and can be under half the real one."]}, "run_times": {"this_property": ["The learned potential PET-OMat, relaxations of a supercell with a vacancy (59 atoms, 1 defect position): 21 s on 16 vCPUs (AMD EPYC).", "r²SCAN relaxation in a fixed cell, 2 runs (12 k-points): 68 s (60 atoms, 3 steps) and 77 s (59 atoms, 5 steps) on 16 vCPUs.", "r²SCAN single point, 4 runs (59 atoms): from 17 s (12 k-points) to 98 s (12 k-points, spin-polarised) on 16 vCPUs, summing to 3.4 min.", "r²SCAN single point, 2 runs (2 atoms): 2 s (360 k-points) and 3 s (1,440 k-points) on 4 vCPUs (AMD EPYC).", "Together these used 99 vCPU-minutes.", "Its runs, timed or not, include those on the perfect crystal, but not any shared ones behind its element's energy."]}}